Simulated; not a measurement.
{"formula": "BaPdPtAl2", "space_group": "P4/nmm", "property": "Bader charges", "method": {"name": "r²SCAN, with Bader's analysis of the density", "program": "our DFT code", "known_error": "In our tests on over 100 crystals, our DFT code's and VASP's mean charges of an element differed by 0.01 e in the median, and by about 0.3 e at most, in perchlorates, where our DFT code's match a calculation with all the electrons."}, "notes": ["Sites are numbered by element in the order of the structure's list, and are given only where an element's atoms differ by 0.05 e or more.", "A Bader charge is not an oxidation state: in a salt it's usually smaller, and in an alloy it also counts how the atoms share the space.", "Our own script averages the atoms' charges, and gives any maximum of the density on a bond between two like atoms of a non-metal or metalloid to those atoms.", "Electrons between the atoms, as in an electride, count as an atom's unless the density has a maximum there.", "The values leave out spin–orbit coupling."], "values": {"mean_charges_e": {"Ba": 1.24, "Pd": -1.58, "Pt": -2.77, "Al": 1.55}, "charges_of_unlike_sites_e": {"Al1": 1.65, "Al2": 1.45}, "mean_basin_volumes_Å3": {"Ba": 24.2, "Pd": 26.1, "Pt": 35.8, "Al": 9.7}}, "structure": {"origin_choice": 2, "cell": {"a": 4.519, "c": 10.334}, "sites": [["Ba", "2c", 0.25, 0.25, 0.2441], ["Pd", "2a", 0.75, 0.25, 0], ["Pt", "2c", 0.25, 0.25, 0.6245], ["Al", "2b", 0.75, 0.25, 0.5], ["Al", "2c", 0.25, 0.25, 0.8854]], "relaxed_in": "r²SCAN", "starting_structure": "a calculated one from the Open Quantum Materials Database"}, "ground_state": {"method": "r²SCAN", "program": "our DFT code", "energy_above_hull_meV_per_atom": 71, "magnetic_order": "none"}, "run_times": {"this_property": ["Our DFT code, r²SCAN single point with Bader charges (10 atoms, 432 k-points): 40 s on 4 vCPUs (Intel Xeon)."]}}